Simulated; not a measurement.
{"formula": "MgPtSi", "space_group": "Pnma", "property": "shifts of the vibrations at Γ with pressure", "method": {"name": "harmonic modes at Γ, from force constants by perturbation theory in r²SCAN, in cells with 2% less and more volume, with the shape and atoms relaxed", "program": "The DFT code, with our own scripts for the modes and their slopes", "known_error": "In our only test on a metal, Sb, the slope was nearly twice the measured one, while in 14 insulators without moments, half of 62 measured slopes, all under 10 cm⁻¹ per GPa, were met within 0.4."}, "notes": ["A Grüneisen parameter is −d ln ν/d ln V, and a slope is that times the frequency over the bulk modulus, both at zero pressure and 0 K.", "In our tests, two codes' Grüneisen parameters differed by up to 0.15 for lines above 170 cm⁻¹, and mostly by up to 0.4 for those from 90 to 150, and none under 90 was compared. For a line near 90 cm⁻¹ that pressure softens fast, they were −5.9 and −4.4.", "In our tests on 20 non-magnetic metals in r²SCAN, 1.5 times the k-points along each axis changed the highest line's Grüneisen parameter by 3% or less in 18, and by 10 and 14% in the other two.", "The k-points can move a metal's low modes far: in our tests a denser mesh raised one by half in one metal, and made a large imaginary one real in another.", "The values leave out spin–orbit coupling."], "caution": "Some of these results are doubtful; see the notes after them.", "values": {"highest_mode_slope_cm-1_per_GPa": 6.1, "highest_mode_gruneisen_parameter": 2.0, "least_gruneisen_parameter_of_modes_from_50_cm-1": 1.3, "modes": [{"frequency_cm-1": 54, "symmetry": "Ag", "allowed_in": "Raman", "gruneisen_parameter": 3.9, "slope_cm-1_per_GPa": 1.6, "kinetic_energy_and_motion": "Pt 89%"}, {"frequency_cm-1": 57, "symmetry": "B3g", "allowed_in": "Raman", "gruneisen_parameter": 4.9, "slope_cm-1_per_GPa": 2.2, "kinetic_energy_and_motion": "Pt 94%"}, {"frequency_cm-1": 70, "symmetry": "Au", "allowed_in": "neither Raman nor infrared", "gruneisen_parameter": 1.9, "slope_cm-1_per_GPa": 1.1, "kinetic_energy_and_motion": "Pt 95%"}, {"frequency_cm-1": 78, "symmetry": "B1g", "allowed_in": "Raman", "gruneisen_parameter": 2.5, "slope_cm-1_per_GPa": 1.5, "kinetic_energy_and_motion": "Pt 94%"}, {"frequency_cm-1": 84, "symmetry": "Ag", "allowed_in": "Raman", "gruneisen_parameter": 2.2, "slope_cm-1_per_GPa": 1.5, "kinetic_energy_and_motion": "Pt 95%"}, {"frequency_cm-1": 94, "symmetry": "B1u", "allowed_in": "infrared", "gruneisen_parameter": 1.6, "slope_cm-1_per_GPa": 1.2, "kinetic_energy_and_motion": "Pt 95%"}, {"frequency_cm-1": 104, "symmetry": "B2g", "allowed_in": "Raman", "gruneisen_parameter": 2.4, "slope_cm-1_per_GPa": 2.0, "kinetic_energy_and_motion": "Pt 98%"}, {"frequency_cm-1": 111, "symmetry": "B2g", "allowed_in": "Raman", "gruneisen_parameter": 1.3, "slope_cm-1_per_GPa": 1.1, "kinetic_energy_and_motion": "Pt 99%"}, {"frequency_cm-1": 123, "symmetry": "B3u", "allowed_in": "infrared", "gruneisen_parameter": 2.1, "slope_cm-1_per_GPa": 2.0, "kinetic_energy_and_motion": "Pt 94%"}, {"frequency_cm-1": 149, "symmetry": "B3u", "allowed_in": "infrared", "gruneisen_parameter": 2.6, "slope_cm-1_per_GPa": 3.0, "kinetic_energy_and_motion": "Mg 65%, Pt 21%"}, {"frequency_cm-1": 161, "symmetry": "B1u", "allowed_in": "infrared", "gruneisen_parameter": 2.1, "slope_cm-1_per_GPa": 2.7, "kinetic_energy_and_motion": "Mg 69%, Si 18%"}, {"frequency_cm-1": 176, "symmetry": "B2u", "allowed_in": "infrared", "gruneisen_parameter": 2.31, "slope_cm-1_per_GPa": 3.2, "kinetic_energy_and_motion": "Mg 74%, Pt 17%"}, {"frequency_cm-1": 178, "symmetry": "Ag", "allowed_in": "Raman", "gruneisen_parameter": 2.51, "slope_cm-1_per_GPa": 3.5, "kinetic_energy_and_motion": "Mg 92%"}, {"frequency_cm-1": 188, "symmetry": "B1g", "allowed_in": "Raman", "gruneisen_parameter": 1.85, "slope_cm-1_per_GPa": 2.7, "kinetic_energy_and_motion": "Mg 82%"}, {"frequency_cm-1": 194, "symmetry": "B2g", "allowed_in": "Raman", "gruneisen_parameter": 2.28, "slope_cm-1_per_GPa": 3.5, "kinetic_energy_and_motion": "Mg 88%"}, {"frequency_cm-1": 199, "symmetry": "Au", "allowed_in": "neither Raman nor infrared", "gruneisen_parameter": 2.48, "slope_cm-1_per_GPa": 3.9, "kinetic_energy_and_motion": "Mg 98%"}, {"frequency_cm-1": 199, "symmetry": "Ag", "allowed_in": "Raman", "gruneisen_parameter": 1.7, "slope_cm-1_per_GPa": 2.7, "kinetic_energy_and_motion": "Mg 60%, Si 38%"}, {"frequency_cm-1": 207, "symmetry": "B3u", "allowed_in": "infrared", "gruneisen_parameter": 2.29, "slope_cm-1_per_GPa": 3.7, "kinetic_energy_and_motion": "Mg 83%"}, {"frequency_cm-1": 220, "symmetry": "B3g", "allowed_in": "Raman", "gruneisen_parameter": 2.32, "slope_cm-1_per_GPa": 4.0, "kinetic_energy_and_motion": "Mg 99%"}, {"frequency_cm-1": 250, "symmetry": "B1u", "allowed_in": "infrared", "gruneisen_parameter": 2.28, "slope_cm-1_per_GPa": 4.5, "kinetic_energy_and_motion": "Mg 85%"}, {"frequency_cm-1": 264, "symmetry": "B2g", "allowed_in": "Raman", "gruneisen_parameter": 1.87, "slope_cm-1_per_GPa": 3.9, "kinetic_energy_and_motion": "Mg 85%"}, {"frequency_cm-1": 279, "symmetry": "B1u", "allowed_in": "infrared", "gruneisen_parameter": 1.87, "slope_cm-1_per_GPa": 4.1, "kinetic_energy_and_motion": "Si 75%, Mg 24%"}, {"frequency_cm-1": 298, "symmetry": "B3u", "allowed_in": "infrared", "gruneisen_parameter": 1.93, "slope_cm-1_per_GPa": 4.5, "kinetic_energy_and_motion": "Si 65%, Mg 34%; stretches Pt–Si"}, {"frequency_cm-1": 298, "symmetry": "B2g", "allowed_in": "Raman", "gruneisen_parameter": 1.52, "slope_cm-1_per_GPa": 3.5, "kinetic_energy_and_motion": "Si 82%, Mg 17%"}, {"frequency_cm-1": 305, "symmetry": "Ag", "allowed_in": "Raman", "gruneisen_parameter": 1.83, "slope_cm-1_per_GPa": 4.4, "kinetic_energy_and_motion": "Si 53%, Mg 44%"}, {"frequency_cm-1": 327, "symmetry": "Au", "allowed_in": "neither Raman nor infrared", "gruneisen_parameter": 1.62, "slope_cm-1_per_GPa": 4.2, "kinetic_energy_and_motion": "Si 95%; stretches Pt–Si"}, {"frequency_cm-1": 331, "symmetry": "B3g", "allowed_in": "Raman", "gruneisen_parameter": 1.65, "slope_cm-1_per_GPa": 4.3, "kinetic_energy_and_motion": "Si 93%; stretches Pt–Si"}, {"frequency_cm-1": 336, "symmetry": "B1u", "allowed_in": "infrared", "gruneisen_parameter": 2.01, "slope_cm-1_per_GPa": 5.3, "kinetic_energy_and_motion": "Si 84%; stretches Pt–Si"}, {"frequency_cm-1": 342, "symmetry": "B2u", "allowed_in": "infrared", "gruneisen_parameter": 1.72, "slope_cm-1_per_GPa": 4.6, "kinetic_energy_and_motion": "Si 80%, Mg 16%; stretches Pt–Si"}, {"frequency_cm-1": 345, "symmetry": "Ag", "allowed_in": "Raman", "gruneisen_parameter": 2.11, "slope_cm-1_per_GPa": 5.7, "kinetic_energy_and_motion": "Si 91%; stretches Pt–Si"}, {"frequency_cm-1": 356, "symmetry": "B3u", "allowed_in": "infrared", "gruneisen_parameter": 1.93, "slope_cm-1_per_GPa": 5.4, "kinetic_energy_and_motion": "Si 96%; stretches Pt–Si"}, {"frequency_cm-1": 362, "symmetry": "B1g", "allowed_in": "Raman", "gruneisen_parameter": 1.73, "slope_cm-1_per_GPa": 4.9, "kinetic_energy_and_motion": "Si 81%, Mg 17%; stretches Pt–Si"}, {"frequency_cm-1": 391, "symmetry": "B2g", "allowed_in": "Raman", "gruneisen_parameter": 2.0, "slope_cm-1_per_GPa": 6.1, "kinetic_energy_and_motion": "Si 93%; stretches Pt–Si"}], "bulk_modulus_GPa": 128, "percent_change_of_axes_for_1_percent_of_volume": {"a": 0.5, "b": 0.35, "c": 0.15}}, "structure": {"cell": {"a": 6.526, "b": 4.087, "c": 7.199}, "sites": [["Mg", "4c", 0.0067, 0.25, 0.1824], ["Pt", "4c", 0.1755, 0.25, 0.5665], ["Si", "4c", 0.2988, 0.25, 0.8819]], "relaxed_in": "r²SCAN", "starting_structure": "a calculated one from the Materials Cloud three-dimensional crystals database, as copied in the data set Massive Atomic Diversity"}, "ground_state": {"method": "r²SCAN", "program": "dft", "energy_above_hull_meV_per_atom": 2, "magnetic_order": "none"}, "notes_on_the_results": {"notes": ["If it's really a metal, free electrons largely hide the infrared lines.", "A separate calculation of its harmonic spectrum, by frozen waves, found no imaginary mode at its own wavevectors."]}, "run_times": {"this_property": ["r²SCAN relaxation in a fixed cell, 6 runs (12 atoms, 450 k-points): from 12 s (1 step) to 40 s (4 steps) on 16 vCPUs, summing to 1.9 min.", "r²SCAN DFPT Γ-point phonons with their ground state, 3 runs (12 atoms, 450 k-points): 9.0 to 15 min each on 16 vCPUs (AMD EPYC), summing to 35 min.", "Together these used 9.9 vCPU-hours."]}}